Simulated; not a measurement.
{"formula": "Cs2LiAsO4", "space_group": "Cmc2_1", "property": "band gap under pressure", "method": {"name": "r²SCAN, from cells of slightly less and more volume with the shape and atoms relaxed, at 0 K", "program": "dft", "known_error": "In our tests of r²SCAN on nine mostly stiff crystals without moments, the gap's dE/d ln V was on average 1.0 eV from the measured one and its dE/dP 7 meV per GPa, though a soft crystal's error per GPa can be many times that."}, "notes": ["The remaining notes are on the crystal's structure and ground state.", "The gap in r²SCAN is typically 20 to 30% too narrow, by our tests."], "values": {"gap_slope_with_pressure_meV_per_GPa": 137, "gap_slope_with_log_volume_eV": -4.52, "least_direct_gap_slope_with_log_volume_eV": -4.6, "hydrostatic_bulk_modulus_GPa": 33.0}, "structure": {"cell": {"a": 5.979, "b": 12.261, "c": 8.201}, "sites": [["Cs", "4a", 0, 0.0664, 0], ["Cs", "4a", 0, 0.3953, 0.1466], ["Li", "4a", 0, 0.2067, 0.4165], ["As", "4a", 0, 0.3017, 0.7023], ["O", "4a", 0, 0.1658, 0.6586], ["O", "4a", 0, 0.3619, 0.5152], ["O", "8b", 0.2321, 0.3383, 0.8073]], "relaxed_in": "r²SCAN", "starting_structure": "a measured one from the Crystallography Open Database"}, "ground_state": {"method": "r²SCAN", "program": "dft", "energy_above_hull_meV_per_atom": 0, "band_gap_eV": 4.78, "magnetic_order": "none"}, "notes_on_the_results": {"notes": ["With 2% less and more volume (steps of 0.02 in ln V), and the shape and atoms relaxed, the pressure changes by +0.71 and −0.61 GPa, which is a bulk modulus of 33.0 GPa. Each 1% of volume changes a by 0.22%, b by 0.48% and c by 0.30%.", "The r²SCAN gap changes by +90 meV when squeezed and by −91 meV when stretched, so dE/d ln V is −4.52 eV and dE/dP is 137.1 meV per GPa.", "The least direct gap changes by +92 meV when squeezed and by −92 meV when stretched, so its dE/d ln V is −4.60 eV and its dE/dP is 139.4 meV per GPa."]}, "run_times": {"this_property": ["r²SCAN relaxation in a fixed cell, 6 runs (16 atoms, 160 k-points): from 17 s (2 steps) to 39 s (5 steps) on 16 vCPUs (AMD EPYC), summing to 2.7 min.", "r²SCAN single point with band energies (16 atoms, 45 k-points, bands at 40 k-points): 28 s on 4 vCPUs (AMD EPYC).", "r²SCAN single point with band energies, 2 runs (16 atoms, 45 k-points, bands at 40 k-points): 14 to 15 s each on 16 vCPUs (AMD EPYC).", "Together these used 53 vCPU-minutes."]}}